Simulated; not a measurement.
{"material": "amorphous SiO₂/largely crystalline HfO₂ with an oxide layer of 75% Na and 25% Li", "family": "dipole layers between amorphous silica and largely crystalline hafnia", "design": {"dopant": "Li", "codopant": "Na", "share": 75}, "added_cations_1e14_per_cm2": {"Li": 1.81, "Na": 5.44}, "method": "Learned potentials made this structure. NEP89 quenched the two films, and PET-MAD relaxed them, and then, with every mass set to 25 u, melted the middle of the stack at 5000 K, held it at 3200 K for 4.5 ps, cooled it to 1400 K in 9 ps and then to 100 K, and relaxed it. r²SCAN at 500 eV (PAW, Γ point, dipole correction) then relaxed it for up to 12 steps, towards 0.12 eV/Å. Atoms tagged 0 stayed where the potentials put them, and those tagged 2 moved as one body. The undoped stacks' and crystalline oxides' values were calculated beforehand in the DFT code, with the same PAW files. A threshold shift is the vacuum step of a blank, which is the same stack with a layer of HfO₂, less this stack's.", "check_against_measurements": "This method missed its check: for six elements, differences between mean shifts were 0.32 V off, where 0.25 was allowed and predicting no change gives 0.44. That supports a large change's direction, and not its size. The other quantities are unchecked. No measured shift was compared for Li. No measured shift was compared for Na.", "limits": "There is no silicon channel, gate metal or fixed charge, and the layer was put at the interface by hand. The potentials have no explicit long-range electrostatics. PET-MAD's energies favour large dipoles more than r²SCAN's do, so it probably exaggerates differences between layers. The slab's free faces can set its gap. The melt's height is fixed by an assumed volume for each oxide, which the added thickness mostly repeats.", "note": "This is one small glass. Its step scatters from glass to glass by 0.6 to 1.2 V, depending on the layer, so only the mean of many is a prediction. A state's shares are as the DFT code divides it among the atoms, and another division would give other shares.", "zero_of_the_shifts": "The blank only adds HfO₂ to HfO₂, which should shift nothing, yet its vacuum step lies 0.26 ± 0.05 V from that of the stack with no layer, for an unknown cause. So the zero of these shifts is unsure by about that much, and those from the blank were mostly more negative than the measured ones.", "threshold_shift_of_all_cells_V": {"mean": -1.454, "standard_error": 0.088, "cells": 125, "mean_from_the_stack_with_no_layer": -1.189}, "r2SCAN": {"vacuum_step_hafnia_less_silica_eV": -0.26, "slab_gap_eV": 4.069, "highest_filled_state_shares": {"Si": 0.0, "O": 0.95, "Hf": 0.05, "Na": 0.0, "Li": 0.0}, "lowest_empty_state_shares": {"Si": 0.1, "O": 0.55, "Hf": 0.14, "Na": 0.15, "Li": 0.07}, "threshold_shift_V": -1.535, "largest_force_left_eV_per_angstrom": 0.097, "dopants": {"Li": {"effective_coordination_number": 2.63, "oxygen_bond_angstrom": 1.943, "share_of_its_oxygens_on_Si": 0.67, "share_of_its_oxygens_on_Hf": 0.5}, "Na": {"effective_coordination_number": 3.99, "oxygen_bond_angstrom": 2.366, "share_of_its_oxygens_on_Si": 0.27, "share_of_its_oxygens_on_Hf": 0.86}}, "Si_O_Si_bridges": 44, "oxygens_on_one_Si": 8, "O_O_bonds": 0}, "structure_from_the_learned_potentials": {"cell_angstrom": [10.5, 10.5, 28.0], "elements": "Si O O Si O O Si O O O O O O O O O O O Si Si O Si O O O O Si Si O O Si O O Si Si O Si O Si Si O O O O Si Si O O O O O O O Si Si O O O Si Si Si O O Si O O O Si O O O Si O O O O Hf O O O O Hf O O O O Hf O O O O O O Hf O Hf O O Hf O O O O Hf Hf Hf Hf Hf O Hf Hf Hf Hf O Hf Hf Hf O Hf O O O O Hf O Hf O O O O O O O O O O Hf O O Hf O Hf O O O Na O O Na Li Na Na Na Li Na O", "tags": "001001101000110110010000100110111011001001111000011011011100100101110101111211211112112222121222212212221121211121221122111221112212122211222112111111111111", "positions_angstrom": [[9.808, 4.388, 6.031], [6.827, 3.411, 7.825], [0.032, 5.248, 10.263], [0.954, 9.727, 6.479], [6.502, 7.398, 5.483], [4.939, 6.435, 9.808], [2.981, 4.468, 9.142], [2.878, 5.903, 8.387], [8.743, 7.962, 9.732], [0.759, 0.532, 5.493], [5.803, 4.938, 6.035], [9.678, 7.114, 7.487], [6.278, 3.168, 14.016], [5.342, 10.012, 10.71], [9.866, 4.404, 7.646], [3.514, 8.485, 9.4], [9.511, 1.416, 12.81], [4.779, 7.23, 7.32], [6.358, 0.833, 6.467], [8.322, 0.33, 12.628], [8.28, 4.0, 5.637], [10.03, 7.358, 5.924], [0.396, 3.266, 5.539], [7.738, 0.859, 7.366], [5.09, 5.48, 12.55], [0.888, 8.255, 5.798], [6.811, 3.658, 6.229], [9.453, 9.356, 10.297], [2.792, 9.902, 11.423], [4.859, 0.7, 7.183], [0.045, 4.086, 9.043], [4.323, 7.904, 11.969], [6.04, 4.235, 10.4], [3.263, 0.778, 7.617], [5.809, 3.31, 9.083], [3.338, 4.66, 10.763], [3.914, 7.117, 8.663], [10.159, 9.804, 7.501], [5.818, 1.028, 10.971], [6.037, 6.415, 6.678], [4.265, 3.652, 8.644], [1.499, 1.61, 13.849], [5.868, 1.775, 9.552], [1.61, 3.678, 8.904], [4.921, 5.295, 10.978], [0.844, 1.93, 6.344], [7.196, 6.24, 7.837], [6.655, 10.052, 5.486], [10.175, 5.834, 5.357], [1.149, 1.358, 11.168], [9.673, 3.067, 9.99], [2.39, 1.992, 6.907], [0.593, 9.481, 10.137], [1.794, 0.108, 10.38], [7.415, 8.677, 5.88], [8.942, 9.506, 11.84], [0.513, 3.501, 12.314], [2.778, 0.763, 9.21], [9.21, 0.554, 8.012], [8.287, 7.394, 8.255], [0.565, 1.833, 12.627], [6.299, 2.237, 5.622], [8.869, 8.301, 5.236], [4.061, 9.015, 10.919], [10.222, 1.77, 7.543], [8.588, 4.478, 12.072], [7.262, 1.064, 11.649], [4.972, 2.3, 13.564], [7.6, 8.695, 7.522], [8.911, 0.193, 9.544], [2.43, 9.941, 7.147], [9.889, 4.089, 11.275], [5.419, 2.732, 18.114], [4.722, 10.412, 16.914], [9.615, 5.284, 19.061], [6.236, 9.008, 22.753], [4.29, 5.144, 14.485], [6.973, 8.006, 17.662], [2.738, 9.011, 22.755], [2.701, 1.961, 17.63], [9.601, 8.069, 18.469], [7.942, 4.27, 13.905], [4.882, 0.969, 14.44], [4.483, 6.606, 20.75], [0.869, 5.237, 16.754], [5.51, 5.734, 16.12], [4.481, 2.608, 22.327], [9.734, 6.57, 22.712], [0.984, 9.33, 20.942], [2.734, 3.756, 22.764], [0.379, 2.828, 17.932], [6.232, 1.315, 22.698], [9.385, 3.901, 15.16], [2.735, 10.445, 21.221], [0.977, 1.36, 20.742], [6.236, 10.446, 21.225], [4.48, 1.355, 20.741], [3.563, 4.164, 16.256], [9.736, 10.45, 21.228], [9.736, 9.013, 22.759], [7.74, 0.25, 16.873], [4.486, 9.328, 20.936], [7.985, 1.359, 20.745], [4.486, 7.862, 22.331], [1.04, 0.953, 18.446], [8.122, 6.715, 18.704], [0.982, 2.608, 22.332], [5.076, 4.64, 17.817], [6.229, 3.757, 22.754], [7.168, 7.176, 15.776], [7.773, 1.344, 18.613], [2.122, 3.933, 17.575], [7.987, 7.862, 22.332], [2.606, 5.998, 14.289], [6.233, 5.196, 21.231], [2.733, 5.197, 21.237], [9.49, 4.245, 17.196], [3.221, 4.982, 18.827], [0.985, 7.864, 22.337], [9.733, 1.317, 22.702], [8.067, 3.035, 17.791], [2.714, 10.455, 19.14], [7.41, 6.09, 14.091], [9.735, 5.2, 21.238], [7.988, 6.608, 20.75], [9.32, 9.414, 17.086], [8.877, 8.266, 15.589], [6.321, 5.517, 19.077], [7.985, 4.082, 20.945], [7.989, 9.331, 20.939], [6.177, 0.201, 19.162], [2.735, 6.569, 22.708], [5.88, 8.486, 14.966], [2.73, 1.315, 22.692], [0.984, 4.083, 20.95], [6.238, 6.566, 22.702], [6.184, 10.32, 15.481], [7.591, 10.485, 13.986], [4.48, 4.079, 20.939], [7.983, 2.61, 22.332], [9.732, 3.759, 22.764], [4.383, 1.04, 18.468], [0.634, 10.265, 16.91], [0.981, 6.611, 20.754], [4.826, 1.893, 11.96], [0.915, 6.86, 18.607], [3.728, 3.34, 13.698], [9.555, 0.366, 18.967], [6.39, 7.772, 12.731], [1.277, 6.424, 15.425], [5.03, 8.306, 18.797], [2.699, 0.568, 15.39], [2.426, 6.83, 12.228], [3.008, 2.976, 11.922], [1.334, 3.813, 14.467], [8.207, 5.769, 16.902]]}, "structure_after_r2SCAN": {"cell_angstrom": [10.5, 10.5, 28.0], "elements": "Si O O Si O O Si O O O O O O O O O O O Si Si O Si O O O O Si Si O O Si O O Si Si O Si O Si Si O O O O Si Si O O O O O O O Si Si O O O Si Si Si O O Si O O O Si O O O Si O O O O Hf O O O O Hf O O O O Hf O O O O O O Hf O Hf O O Hf O O O O Hf Hf Hf Hf Hf O Hf Hf Hf Hf O Hf Hf Hf O Hf O O O O Hf O Hf O O O O O O O O O O Hf O O Hf O Hf O O O Na O O Na Li Na Na Na Li Na O", "tags": "001001101000110110010000100110111011001001111000011011011100100101110101111211211112112222121222212212221121211121221122111221112212122211222112111111111111", "positions_angstrom": [[9.808, 4.388, 6.031], [6.827, 3.411, 7.825], [-0.009, 5.225, 10.269], [0.954, 9.727, 6.479], [6.502, 7.398, 5.483], [4.94, 6.422, 9.798], [2.982, 4.472, 9.145], [2.878, 5.903, 8.387], [8.76, 7.965, 9.722], [0.759, 0.532, 5.493], [5.803, 4.938, 6.035], [9.678, 7.114, 7.487], [6.232, 3.117, 14.03], [5.336, 9.974, 10.675], [9.866, 4.404, 7.646], [3.505, 8.484, 9.385], [9.511, 1.414, 12.745], [4.779, 7.23, 7.32], [6.358, 0.833, 6.467], [8.339, 0.3, 12.624], [8.28, 4.0, 5.637], [10.03, 7.358, 5.924], [0.396, 3.266, 5.539], [7.738, 0.859, 7.366], [5.095, 5.454, 12.557], [0.888, 8.255, 5.798], [6.811, 3.658, 6.229], [9.467, 9.359, 10.293], [2.804, 9.904, 11.419], [4.859, 0.7, 7.183], [0.04, 4.075, 9.047], [4.278, 7.861, 11.942], [6.039, 4.234, 10.395], [3.263, 0.778, 7.617], [5.807, 3.302, 9.089], [3.333, 4.658, 10.762], [3.914, 7.117, 8.663], [10.159, 9.804, 7.501], [5.819, 0.986, 10.96], [6.037, 6.415, 6.678], [4.265, 3.652, 8.644], [1.459, 1.581, 13.888], [5.873, 1.764, 9.552], [1.608, 3.688, 8.895], [4.916, 5.29, 10.984], [0.844, 1.93, 6.344], [7.196, 6.24, 7.837], [6.655, 10.052, 5.486], [10.175, 5.834, 5.357], [1.218, 1.39, 11.192], [9.691, 3.024, 9.977], [2.39, 1.992, 6.907], [0.602, 9.522, 10.128], [1.814, 0.128, 10.389], [7.415, 8.677, 5.88], [8.978, 9.487, 11.839], [0.513, 3.496, 12.318], [2.79, 0.772, 9.206], [9.21, 0.554, 8.012], [8.287, 7.394, 8.255], [0.569, 1.83, 12.641], [6.299, 2.237, 5.622], [8.869, 8.301, 5.236], [4.047, 8.995, 10.908], [10.222, 1.77, 7.543], [8.557, 4.393, 12.061], [7.259, 0.997, 11.639], [4.948, 2.224, 13.561], [7.6, 8.695, 7.522], [8.902, 0.183, 9.536], [2.43, 9.941, 7.147], [9.869, 4.042, 11.274], [5.428, 2.637, 18.127], [4.766, 10.324, 16.908], [9.644, 5.15, 19.054], [6.262, 8.884, 22.759], [4.297, 5.044, 14.521], [7.028, 7.894, 17.663], [2.764, 8.887, 22.761], [2.722, 1.832, 17.621], [9.651, 7.923, 18.459], [7.934, 4.165, 13.907], [4.895, 0.882, 14.423], [4.509, 6.481, 20.757], [0.891, 5.084, 16.714], [5.523, 5.649, 16.121], [4.507, 2.484, 22.333], [9.76, 6.445, 22.718], [1.011, 9.206, 20.948], [2.761, 3.632, 22.771], [0.408, 2.707, 17.952], [6.258, 1.191, 22.704], [9.367, 3.782, 15.152], [2.761, 10.321, 21.228], [1.003, 1.236, 20.748], [6.263, 10.322, 21.231], [4.507, 1.231, 20.747], [3.588, 4.036, 16.242], [9.762, 10.326, 21.234], [9.762, 8.889, 22.766], [7.779, 0.116, 16.871], [4.512, 9.204, 20.942], [8.011, 1.235, 20.752], [4.512, 7.738, 22.338], [1.072, 0.831, 18.462], [8.158, 6.582, 18.712], [1.008, 2.484, 22.338], [5.097, 4.543, 17.826], [6.256, 3.632, 22.761], [7.235, 7.076, 15.787], [7.807, 1.193, 18.621], [2.146, 3.803, 17.563], [8.014, 7.738, 22.338], [2.633, 5.938, 14.335], [6.259, 5.072, 21.237], [2.76, 5.073, 21.243], [9.504, 4.105, 17.206], [3.236, 4.864, 18.815], [1.012, 7.74, 22.343], [9.759, 1.193, 22.708], [8.094, 2.883, 17.79], [2.75, 10.341, 19.143], [7.445, 5.992, 14.088], [9.761, 5.075, 21.244], [8.014, 6.484, 20.756], [9.373, 9.286, 17.098], [8.969, 8.121, 15.596], [6.339, 5.403, 19.077], [8.012, 3.958, 20.951], [8.015, 9.206, 20.946], [6.199, 0.074, 19.162], [2.761, 6.445, 22.714], [5.97, 8.415, 14.955], [2.757, 1.19, 22.699], [1.01, 3.959, 20.956], [6.264, 6.442, 22.708], [6.217, 10.246, 15.49], [7.648, 10.476, 14.004], [4.506, 3.955, 20.946], [8.009, 2.486, 22.338], [9.758, 3.635, 22.77], [4.414, 0.936, 18.475], [0.68, 10.141, 16.92], [1.007, 6.486, 20.76], [4.821, 1.832, 11.949], [0.957, 6.704, 18.613], [3.704, 3.265, 13.666], [9.586, 0.223, 18.97], [6.309, 7.619, 12.781], [1.283, 6.383, 15.474], [5.081, 8.222, 18.795], [2.714, 0.528, 15.421], [2.403, 6.776, 12.296], [2.996, 2.94, 11.905], [1.303, 3.795, 14.508], [8.218, 5.633, 16.906]]}, "run_times": ["melt and quench of 2 cells with the learned potential PET-MAD, 64 runs (156 atoms): 2,071 to 7,393 s each on 4 vCPUs (AMD EPYC, Intel Xeon).", "r²SCAN relaxation, 126 runs (156 atoms): 105 to 1,042 s each on 16 vCPUs (AMD EPYC, Intel Xeon).", "HSE06 single point, 4 runs (156 atoms): 309 to 415 s each on 16 vCPUs (AMD EPYC)."]}